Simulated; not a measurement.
{"property": "hyperfine couplings of a paramagnetic defect, as ESR and ENDOR would see them", "host": "polar orthorhombic HfO₂", "formula": "HfO2", "defect": "N on a site of O next to Y on a site of Hf", "symbol": "N_O–Y_Hf", "charge": 1, "spin_S": "1/2", "lies_on": "site 1 of O's 2 kinds (3 Hf at a mean 2.10 Å in the crystal)", "method": "Every coupling is calculated by DFT, and not measured, in the plane-wave PAW program VASP 6.6.1 (a patched build), with the tensors as in Szász, Hornos, Marsman and Gali (Phys. Rev. B 88, 075202). Each is under its method's name: the screened hybrid HSE06; DD-PBE0, an unscreened hybrid with a share of 1/ε∞ = 0.212 of exact exchange (with ε∞ from r²SCAN in our DFT code); the meta-GGA r²SCAN; or the GGA PBEsol. With less exact exchange a trapped carrier tends to spread further. The cell has 144 sites, on r²SCAN's lattice from our DFT code, with the Γ point alone, a cutoff of 400 eV and the PAW files Hf_sv, N, O and Y_sv. The starting structure and the spin came from an earlier search over sites, shapes and spins, in r²SCAN and HSE06 in our DFT code. HSE06 relaxed it at that spin, aiming at forces under 0.05 eV/Å. Each method was then made self-consistent at that one structure and spin, from HSE06's orbitals. The contact term includes VASP's perturbative term for the core's polarisation at N and O, which VASP finds with a GGA's potential in every method. It leaves out the frozen core's polarisation at Hf and Y. No quadrupole coupling is given for Hf, as the field gradient there depends too much on the PAW file or on spin–orbit coupling. The calculation is scalar-relativistic, with no spin–orbit coupling, and so has no g shift and no orbital term. It has no vibrations either. Nuclear spins, moments and abundances are from EasySpin's table, after Stone (IAEA INDC(NDS)-0658 and 0650).", "lab_check": "For nuclei other than transition-metal guests' own, the method passed its check against 73 measured couplings of 45 centres: HSE06's median error in a coupling's size was 7%, with 65 within 30%. DD-PBE0's was 7%, r²SCAN's 10% and PBEsol's 19%. HSE06's median error in 16 measured quadrupole couplings' sizes was 8%, and 58 of 71 centres had the point group of their source's model. Signs weren't checked, and many of the measured values were read from abstracts or from others' tables. Another 8 measured centres have no finished calculation.", "known_error": "In tests in HSE06 on a few centres, the largest coupling of the atom with the most spin changed by up to 7% in a cell twice as large (5 centres, in SiC, AlN, Si₃N₄ and HfO₂), by up to 3% with a higher cutoff and finer grids (9 centres), and by under 1% when relaxed further (10). In the first two of those tests, weaker couplings changed by up to 11% and 6%. All of those were at the Γ point. For five more centres in smaller cells of InGaZnO₄, In₂O₃ and ZnO, three of them at a mean-value point, the higher cutoff and finer grids changed none by over 4%. In narrower gaps the spin reaches further, and the errors are larger: for Se⁺ in Si, in PBEsol, 512 sites on a mesh changed the nearest Si's coupling by about 20%, and a weaker one by over a factor of two. Each PAW file was tested on a few small radicals or free ions, against all-electron X2C in PySCF in the same functional, with the coupling's operator by our own code. Each isotope below has VASP's error in a for the worst test with s-like spin, and for the worst with pure p or d spin, whose a comes from polarisation alone, where there was such a test. Those errors are percentages of the all-electron HSE06 value, and a positive one lies on the side away from zero. With p or d spin, much of r²SCAN's and PBEsol's difference from HSE06 in a is this error in the core's treatment, so b and the atoms' spins compare the functionals more fairly. The field gradients weren't tested in that way. Quadrupole couplings of B, Zn, Ga, Ge and In may be somewhat off. Searching 61 defects again, with three times the random moves, found a lower state at 7 of their 183 stable charges (4%).", "definitions": "Couplings are for H = S·A·I, with the state's whole spin S, and include the sign of the isotope's magnetic moment. The isotropic part a is the contact term. The axial part b is half of the dipolar principal value of largest size, so an axial tensor has a + 2b along its axis and a − b across it. At g = 2, 28.0 MHz splits a line by 1 mT. Vzz is the electric field gradient's principal value of largest size, and η is |Vxx − Vyy|/|Vzz|. In the methods other than HSE06, b and Vzz are from the principal values whose axes lie nearest to HSE06's. An atom's spin is the net spin, in electrons, of all the space that is nearer to it than to any other atom, so a vacancy's is shared among its neighbours. The parts by angular momentum are those within its PAW sphere, which misses much of a diffuse orbital and can take in some of a neighbour's. Places are in Å from the defect's middle. They and the axes are in the Cartesian frame of the primitive cell below. A small v is a vacancy.", "notes": ["In the search for starts this host's cell held electrons even around isovalent Zr, so a weakly held electron may be partly the host's own."], "structure_in_HSE06": {"in_words": "One N lies 0.60 Å from a 3-fold site of O, with 1 O at 1.36 Å, 2 Hf at 2.15 to 2.22 Å and 1 Y at 2.60 Å. One Y lies on a 7-fold site of Hf, with 7 O at 2.15 to 3.05 Å and 1 N at 2.60 Å. Those two atoms are 2.60 Å apart. Of the host's other atoms, these have drawn apart: Hf–O from 2.14 to 3.07 Å.", "atoms_as_element_x_y_z_spin": ["N -0.55 -0.64 0.99 0.67", "Y 0.55 0.64 -0.99 0.02", "O -1.87 -0.94 0.78 0.22", "O 1.39 -1.20 -1.73 0.00", "Hf -1.82 0.94 1.71 -0.01", "O 1.95 1.68 0.37 0.00", "Hf 0.90 -2.21 1.58 0.01", "O -0.63 2.07 -2.27 0.00", "O -1.26 -0.45 -1.81 0.01", "O 2.13 1.70 -2.27 0.00", "O -0.72 2.05 0.36 0.01", "O -0.72 -3.12 0.24 0.00", "O -1.29 -0.28 3.46 0.03"]}, "spin_on_all_atoms_by_element": {"HSE06": {"Hf": 0.01, "N": 0.67, "O": 0.29, "Y": 0.02}, "DD-PBE0": {"Hf": 0.01, "N": 0.67, "O": 0.3, "Y": 0.02}, "r²SCAN": {"Hf": 0.01, "N": 0.66, "O": 0.31, "Y": 0.02}, "PBEsol": {"Hf": 0.02, "N": 0.6, "O": 0.36, "Y": 0.02}}, "isotopes": {"¹⁴N": {"I": "1", "γ/2π_MHz/T": 3.078, "Q_barn": 0.02044, "natural_abundance_percent": 99.632, "tests_on_radicals": {"with s-like spin": {"all_electron_a_in_HSE06_MHz": 127, "VASP's_error_percent": {"HSE06": 2, "r²SCAN": 13, "PBEsol": 5}}, "with pure p spin": {"all_electron_a_in_HSE06_MHz": 26.2, "VASP's_error_percent": {"HSE06": 6, "r²SCAN": 67, "PBEsol": 22}}, "VASP's_error_in_b_in_HSE06_percent": 3}}, "⁸⁹Y": {"I": "1/2", "γ/2π_MHz/T": -2.095, "natural_abundance_percent": 100.0, "tests_on_radicals": {"with pure d spin": "none", "with s-like spin": {"all_electron_a_in_HSE06_MHz": -782, "VASP's_error_percent": {"HSE06": 3, "r²SCAN": 4, "PBEsol": 3}}, "VASP's_error_in_b_in_HSE06_percent": 8}}, "¹⁷O": {"I": "5/2", "γ/2π_MHz/T": -5.774, "Q_barn": -0.0256, "natural_abundance_percent": 0.038, "tests_on_radicals": {"with s-like spin": {"all_electron_a_in_HSE06_MHz": -275, "VASP's_error_percent": {"HSE06": 3, "r²SCAN": 15, "PBEsol": 6}}, "with pure p spin": {"all_electron_a_in_HSE06_MHz": -58.8, "VASP's_error_percent": {"HSE06": 5, "r²SCAN": 69, "PBEsol": 19}}, "VASP's_error_in_b_in_HSE06_percent": 2}}, "¹⁷⁷Hf": {"I": "7/2", "γ/2π_MHz/T": 1.728, "Q_barn": 3.37, "natural_abundance_percent": 18.6, "tests_on_radicals": {"with pure d spin": "none", "with s-like spin": {"all_electron_a_in_HSE06_MHz": 511, "VASP's_error_percent": {"HSE06": 10, "r²SCAN": 10, "PBEsol": 12}}, "VASP's_error_in_b_in_HSE06_percent": -7}}}, "about_the_shells": "No symmetry was imposed on the runs. The approximate point group has those of the crystal's operations that keep the nearby atoms within 0.07 Å (0.2 Å in a flexible network, if its bonds match), and the main spins and their couplings within 15%, in HSE06 or on a mesh if one was run. Spins and tensors are averaged over it, since the supercell and its k-point often have less symmetry than the defect. Where they split like nuclei by more than that, the group found is too low. A shell is the nuclei of one element that lie about as far from the defect's middle and whose principal values match within about 5% of the largest, by symmetry or by chance. Its values are their mean, and its place, neighbours and axis are those of one of them. Only the defect's own atoms, those with the most spin and the most strongly coupled are given, and none that lies nearly as close to the defect's image in the next cell. The values are for one frozen structure, whose spin can be gathered on fewer atoms than ESR finds. A real centre that hops or tunnels between like distortions shows their average, and one on another of the host's sites may differ.", "approximate_point_group": "C1", "shells": [{"nucleus": "¹⁴N", "count": 1, "role": "the defect's own and the one with the most spin in HSE06", "place_Å": "-0.55 -0.64 0.99", "neighbours": "1 O at 1.36 Å, 2 Hf at 2.15 to 2.22 Å and 1 Y at 2.60 Å", "spin_on_each_atom": {"HSE06": 0.674, "DD-PBE0": 0.666, "r²SCAN": 0.659, "PBEsol": 0.597}, "spin_in_its_sphere_in_HSE06": {"s": 0.016, "p": 0.447}, "isotropic_a_MHz": {"HSE06": 21.6, "DD-PBE0": 20.0, "r²SCAN": 42.2, "PBEsol": 12.9}, "core's_part_of_a_in_HSE06_MHz": -34.6, "axial_b_MHz": {"HSE06": 35.0, "DD-PBE0": 34.6, "r²SCAN": 35.2, "PBEsol": 30.4}, "principal_values_in_HSE06_MHz": [91.6, -14.6, -12.3], "axis_of_b_in_HSE06": "-0.10 -0.29 0.95", "quadrupole_coupling_eQVzz/h_MHz": {"HSE06": -6.95, "DD-PBE0": -6.91, "r²SCAN": -6.93, "PBEsol": -6.4}, "η_in_HSE06": 0.49}, {"nucleus": "⁸⁹Y", "count": 1, "role": "the defect's own", "place_Å": "0.55 0.64 -0.99", "from_the_nearest_atom_with_the_most_spin_Å": 2.6, "neighbours": "7 O at 2.15 to 3.05 Å and 1 N at 2.60 Å", "spin_on_each_atom": {"HSE06": 0.022, "DD-PBE0": 0.022, "r²SCAN": 0.021, "PBEsol": 0.024}, "spin_in_its_sphere_in_HSE06": {"s": 0.003, "p": 0.015, "d": 0.015, "f": 0.003}, "isotropic_a_MHz": {"HSE06": -16.1, "DD-PBE0": -16.1, "r²SCAN": -16.4, "PBEsol": -15.4}, "axial_b_MHz": {"HSE06": -3.04, "DD-PBE0": -3.06, "r²SCAN": -3.29, "PBEsol": -3.0}, "principal_values_in_HSE06_MHz": [-22.2, -13.1, -13.0], "axis_of_b_in_HSE06": "-0.36 -0.55 0.75"}, {"nucleus": "¹⁷O", "count": 1, "place_Å": "-1.87 -0.94 0.78", "from_the_nearest_atom_with_the_most_spin_Å": 1.36, "neighbours": "1 N at 1.36 Å and 2 Hf at 2.10 to 2.24 Å", "spin_on_each_atom": {"HSE06": 0.219, "DD-PBE0": 0.221, "r²SCAN": 0.216, "PBEsol": 0.232}, "spin_in_its_sphere_in_HSE06": {"s": 0.004, "p": 0.175}, "isotropic_a_MHz": {"HSE06": -22.4, "DD-PBE0": -20.3, "r²SCAN": -34.2, "PBEsol": -9.75}, "core's_part_of_a_in_HSE06_MHz": 31.7, "axial_b_MHz": {"HSE06": -39.4, "DD-PBE0": -39.6, "r²SCAN": -38.1, "PBEsol": -39.2}, "principal_values_in_HSE06_MHz": [-101, 18.5, 15.5], "axis_of_b_in_HSE06": "-0.08 -0.41 0.91", "quadrupole_coupling_eQVzz/h_MHz": {"HSE06": -10.7, "DD-PBE0": -10.7, "r²SCAN": -10.8, "PBEsol": -9.93}, "η_in_HSE06": 0.46}, {"nucleus": "¹⁷O", "count": 1, "place_Å": "-1.29 -0.28 3.46", "from_the_nearest_atom_with_the_most_spin_Å": 2.6, "neighbours": "3 Hf at 2.05 to 2.21 Å", "spin_on_each_atom": {"HSE06": 0.03, "DD-PBE0": 0.032, "r²SCAN": 0.037, "PBEsol": 0.044}, "spin_in_its_sphere_in_HSE06": {"s": 0.001, "p": 0.025}, "isotropic_a_MHz": {"HSE06": -7.09, "DD-PBE0": -6.83, "r²SCAN": -9.04, "PBEsol": -5.61}, "core's_part_of_a_in_HSE06_MHz": 4.17, "axial_b_MHz": {"HSE06": -5.35, "DD-PBE0": -5.48, "r²SCAN": -6.33, "PBEsol": -6.86}, "principal_values_in_HSE06_MHz": [-17.8, -1.87, -1.61], "axis_of_b_in_HSE06": "-0.58 0.19 0.80", "quadrupole_coupling_eQVzz/h_MHz": {"HSE06": 1.57, "DD-PBE0": 1.52, "r²SCAN": 1.37, "PBEsol": 1.23}, "η_in_HSE06": 0.68}, {"nucleus": "¹⁷⁷Hf", "count": 1, "place_Å": "0.90 -2.21 1.58", "from_the_nearest_atom_with_the_most_spin_Å": 2.22, "neighbours": "6 O at 2.07 to 2.29 Å and 1 N at 2.22 Å", "spin_on_each_atom": {"HSE06": 0.014, "DD-PBE0": 0.015, "r²SCAN": 0.013, "PBEsol": 0.018}, "spin_in_its_sphere_in_HSE06": {"p": 0.002, "d": 0.009}, "isotropic_a_MHz": {"HSE06": 6.69, "DD-PBE0": 7.07, "r²SCAN": 4.12, "PBEsol": 7.81}, "axial_b_MHz": {"HSE06": 4.01, "DD-PBE0": 4.07, "r²SCAN": 4.05, "PBEsol": 4.45}, "principal_values_in_HSE06_MHz": [14.7, 3.08, 2.27], "axis_of_b_in_HSE06": "0.70 -0.65 -0.28"}, {"nucleus": "¹⁷⁷Hf", "count": 1, "place_Å": "-1.82 0.94 1.71", "from_the_nearest_atom_with_the_most_spin_Å": 2.15, "neighbours": "6 O at 2.01 to 2.21 Å and 1 N at 2.15 Å", "spin_on_each_atom": {"HSE06": -0.012, "DD-PBE0": -0.011, "r²SCAN": -0.013, "PBEsol": -0.01}, "spin_in_its_sphere_in_HSE06": {"p": -0.001, "d": -0.012}, "isotropic_a_MHz": {"HSE06": -12.1, "DD-PBE0": -11.8, "r²SCAN": -13.0, "PBEsol": -10.8}, "axial_b_MHz": {"HSE06": 0.43, "DD-PBE0": 0.44, "r²SCAN": 0.49, "PBEsol": 0.59}, "principal_values_in_HSE06_MHz": [-12.6, -12.4, -11.2], "axis_of_b_in_HSE06": "0.73 0.59 -0.35"}, {"nucleus": "¹⁷⁷Hf", "count": 1, "place_Å": "-2.06 -2.14 -1.10", "from_the_nearest_atom_with_the_most_spin_Å": 2.98, "neighbours": "7 O at 2.00 to 2.24 Å", "spin_on_each_atom": {"HSE06": 0.003, "DD-PBE0": 0.003, "r²SCAN": 0.003, "PBEsol": 0.004}, "spin_in_its_sphere_in_HSE06": {"p": 0.001, "d": 0.002}, "isotropic_a_MHz": {"HSE06": 8.69, "DD-PBE0": 8.89, "r²SCAN": 8.75, "PBEsol": 9.27}, "axial_b_MHz": {"HSE06": 1.18, "DD-PBE0": 1.21, "r²SCAN": 1.15, "PBEsol": 1.36}, "principal_values_in_HSE06_MHz": [11.0, 7.55, 7.47], "axis_of_b_in_HSE06": "-0.07 0.68 0.73"}, {"nucleus": "¹⁷O", "count": 1, "place_Å": "-0.73 2.05 0.36", "from_the_nearest_atom_with_the_most_spin_Å": 2.77, "neighbours": "3 Hf at 2.06 to 2.24 Å and 1 Y at 2.34 Å", "spin_on_each_atom": {"HSE06": 0.009, "DD-PBE0": 0.009, "r²SCAN": 0.01, "PBEsol": 0.013}, "spin_in_its_sphere_in_HSE06": {"p": 0.008}, "isotropic_a_MHz": {"HSE06": -2.86, "DD-PBE0": -2.81, "r²SCAN": -3.3, "PBEsol": -2.64}, "core's_part_of_a_in_HSE06_MHz": 1.28, "axial_b_MHz": {"HSE06": -2.0, "DD-PBE0": -2.04, "r²SCAN": -2.26, "PBEsol": -2.49}, "principal_values_in_HSE06_MHz": [-6.85, -0.89, -0.84], "axis_of_b_in_HSE06": "0.09 0.94 -0.32", "quadrupole_coupling_eQVzz/h_MHz": {"HSE06": 1.42, "DD-PBE0": 1.41, "r²SCAN": 1.41, "PBEsol": 1.3}, "η_in_HSE06": 0.7}], "agreement_between_methods": {"about": "Each is against HSE06. The overlap is 1 − Σ|s − s′|/Σ(|s| + |s′|) over all atoms, and is 1 where their spins are the same. The counts and the mean are over the shells above that have a principal value of 5 MHz or more in HSE06, and the mean is of the changes' sizes, in the principal value whose axis lies nearest to that of HSE06's largest. DD-PBE0 has nearly HSE06's share of exact exchange in this host, so their agreement is little test.", "DD-PBE0": {"overlap_of_the_atoms'_spins": 0.99, "shells_with_the_same_sign_of_a": "8 of 8", "same_strongest_shell": true, "mean_change_in_the_largest_principal_value_percent": 2}, "r²SCAN": {"overlap_of_the_atoms'_spins": 0.98, "shells_with_the_same_sign_of_a": "8 of 8", "same_strongest_shell": false, "mean_change_in_the_largest_principal_value_percent": 12}, "PBEsol": {"overlap_of_the_atoms'_spins": 0.92, "shells_with_the_same_sign_of_a": "8 of 8", "same_strongest_shell": true, "mean_change_in_the_largest_principal_value_percent": 11}}, "host_crystal": {"space_group": "Pca2_1", "primitive_cell_Å": ["0.0000 5.0301 0.0000", "0.0000 0.0000 5.0588", "5.2461 0.0000 0.0000"], "supercell_matrix": [[-2, 1, -1], [1, -2, -1], [-1, -2, 1]], "nearest_image_Å": 12.4}, "run_times": ["a rough start in PBEsol or PBEsol+U, an HSE06 relaxation, and the couplings in HSE06 and then in the three other methods, in VASP (144 atoms): 11,853 s on 16 vCPUs (AMD EPYC)."]}